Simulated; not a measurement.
{"formula": "Sr(NO3)2", "space_group": "Pa-3", "property": "point defect", "of": {"defect": "C on O's site"}, "method": {"name": "r²SCAN supercell at one k-point, searched from several starting structures in PBEsol, corrected for its size, and set against HSE06's band edges", "program": "VASP 6.6.1, with our DFT code for the band edges and the permittivity, and pydefect 0.10.1 for the correction", "known_error": "Twenty-four acceptors' levels were 0.26 eV from measured ones on average, and mostly too deep; formation energies were 0.5 eV off for Schottky and Frenkel pairs, nearly all in halides, and a like calculation of neutral oxygen vacancies was 0.8 eV off."}, "notes": ["Each charge's spin was chosen at a k-point that splits degenerate levels, and in PBEsol unless another came close there, so a higher one may be the true one. Only the nearest neighbours are listed, so longer bonds may be left out.", "The remaining notes are on the crystal's structure and ground state.", "The gap in r²SCAN is typically 20 to 30% too narrow, by our tests."], "caution": "Some of these results are doubtful; see the notes after them.", "values": {"stable_charges": null, "transition_levels": null, "formation_energy_with_fermi_level_at_valence_band_top_eV": null, "formation_energy_with_fermi_level_in_mid_gap_eV": null}, "structure": {"cell": {"a": 7.767}, "sites": [["Sr", "4a", 0, 0, 0], ["N", "8c", 0.3412, 0.3412, 0.3412], ["O", "24d", 0.0273, 0.7296, 0.7806]], "relaxed_in": "r²SCAN", "starting_structure": "a measured one from the Crystallography Open Database"}, "ground_state": {"method": "r²SCAN", "program": "our DFT code", "energy_above_hull_meV_per_atom": 0, "magnetic_order": "none"}, "notes_on_the_results": {"notes": ["Charges from +4 to −2 were calculated, in a supercell of 72 atoms whose images lie 11.0 Å apart. There, at one mean-value k-point, away from Γ, VASP relaxed 22 defect structures with PBEsol, and then, with r²SCAN, the best at each charge that the defect held. A relaxation stops, often at its first step in the second functional, once it is predicted to gain under 4 meV more in the first or 8 meV in the second, and that gain is counted. One that runs out of steps may have up to 50 meV left. The size correction (after Kumagai and Oba) uses a static permittivity of 5.6.", "The band edges are HSE06's, by our DFT code, 5.9 eV apart. Aligned by the mean electrostatic potential, HSE06's valence-band top lies 0.93 eV below r²SCAN's, and its conduction-band bottom 0.58 eV above r²SCAN's, whose gap is 4.36 eV with the supercell's settings. Unless it is said below, a deep level stays put while those edges move, so its depth changes by that edge's shift.", "The defect's levels aren't settled, since at a charge of +2 a run didn't finish or didn't settle, and at a charge of 0 the whole cell rearranged. Started from the same rearrangement, the perfect supercell gains nothing that matters in PBEsol, so the rearrangement is the defect's own, and reaches too far for this cell.", "The study goes on without counting those runs of the defect, so none of the numbers below is settled. As the Fermi level rises through the gap, the defect's charge goes from +2 to +1, then −1. (+2/+1) lies 1.36 eV above the valence-band top and 4.52 eV below the conduction-band bottom. (+1/−1) isn't settled: at a charge of 0, a state that holds its electron may be missing. Whatever that state's energy, the charges +1 and −1 cross 5.00 eV above the valence-band top and 0.88 eV below the conduction-band bottom, so the donor level is at least that deep. The charge of −1 may not be stable at all, since the state at a charge of 0 may lie lower.", "At a charge of −1, with one unpaired electron and 64% of the atoms' spin on one C, it has 1 N at 1.28 Å, where O had 1 N at 1.25 Å. At a charge of +1, with one unpaired electron and 91% of the atoms' spin on one N and two O, it has 2 O at 1.21 to 1.24 Å, where O had 1 N at 1.25 Å (of which 1 N is now 1.59 Å away), and lies 1.0 Å off the site, and one O atom has moved 2.1 Å towards the defect's site. At a charge of +2, with two unpaired electrons and 93% of the atoms' spin on two N and four O, it has 2 O at 1.22 Å, where O had 1 N at 1.25 Å (of which 1 N is now 1.60 Å away), and lies 0.9 Å off the site, and one O atom has moved 2.0 Å towards the defect's site.", "Formation energy, not settled: 7.56 eV with the Fermi level in mid-gap (3.27 eV at the valence-band top and 8.75 eV at the conduction-band bottom), with chemical potentials, counted from the elements at 0 K, of −5.36 eV for C and −0.51 eV for O, in equilibrium with N₂ gas at 1000 K and 1 bar, solid SrO from the Materials Project and solid SrCO₃ from the Materials Project. By these energies the crystal can't form from N₂ and O₂ at 1000 K and 1 bar (−1.03 eV for N and −1.10 eV for O), so the growth that needs the least of those gases is taken, whether or not it is the best.", "At a charge of +2 the defect can capture an electron from the conduction-band bottom, which frees 4.52 eV. Its luminescence isn't settled, since the run at a charge of +1 with the atoms held didn't finish.", "At a charge of +2 and 0 at least one starting structure didn't settle, or rearranged the whole cell, and is left out.", "These further numbers aren't settled. Another state at a charge of 0 isn't counted, since the whole cell rearranged. If it is counted, then by r²SCAN's own states, at +3, +2, +1, 0, −1 and −2, (+1/0) lies 2.14 eV above the valence-band top. The formation energy in mid-gap is then 6.77 eV, under the conditions of growth that favour the defect most."]}, "run_times": {"this_property": ["Our DFT code, r²SCAN single point (36 atoms, 3×3×3 k-mesh): 7 s on 4 vCPUs (Intel Xeon 6975P-C).", "Our DFT code, HSE06 single point (36 atoms, 3×3×3 k-mesh): 44 s on 16 vCPUs (AMD EPYC).", "Our DFT code, HSE06 single point with band energies (36 atoms, 3×3×3 k-mesh, bands at 1 k-point): 76 s on 16 vCPUs (AMD EPYC).", "Our DFT code, r²SCAN single point with band energies (36 atoms, 54 k-points, bands at 4 k-points): 16 s on 4 vCPUs (AMD EPYC).", "Our DFT code, r²SCAN DFPT Γ-point phonons, permittivity and Born charges with their ground state (36 atoms, 3×3×3 k-mesh, further k-points of its own for the field's response): 47 s on 16 vCPUs (AMD EPYC).", "pydefect, finite-size charge corrections, 24 runs: 1 to 3 s each on 4 vCPUs, summing to 52 s.", "Its runs, timed or not, include those on the perfect crystal, and any on an element, but not those behind its hull of competing phases."]}}